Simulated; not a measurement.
{"formula": "Cs6AlS4", "space_group": "P6_3mc", "property": "electric field gradients and quadrupole couplings", "method": {"name": "r²SCAN+rVV10", "program": "dft", "known_error": "In our tests on 74 crystals, none a known magnet or with a U, 83 quadrupole couplings lay typically 10% from the measured ones, but small ones can be far off, and in four salts with nearly degenerate d orbitals Fe's Mössbauer splittings were mostly 1.6 to 3 times too large."}, "notes": ["The gradients are for atoms at rest. Vzz is the tensor's principal value of largest size. A coupling is the size of eQVzz/h, for the isotope's tabulated quadrupole moment Q (Stone, IAEA, INDC(NDS)-0833, 2021). A site's number counts its element's sites in the structure's order.", "The gradients are those of the magnetic state, whose order, uneven filling of the orbitals or slight distortion can give a site a gradient or an asymmetry that the structure's symmetry forbids. Where it makes a site's atoms differ, the largest is given. An NQR line leaves out the hyperfine field of that order, which would split it.", "The remaining notes are on the crystal's structure and ground state.", "r²SCAN+rVV10 can give a metal moments that are too large, or that the real one lacks, and can choose the wrong order."], "caution": "Some of these results are doubtful; see the notes after them.", "values": {"sites": {"Cs1": {"Vzz_1e21_V_per_m2": 6.55, "asymmetry": 0.92, "isotope": "133Cs", "quadrupole_coupling_size_MHz": 0.544, "highest_NQR_line_MHz": 0.106}, "Cs2": {"Vzz_1e21_V_per_m2": -12.4, "asymmetry": 0.12, "isotope": "133Cs", "quadrupole_coupling_size_MHz": 1.03, "highest_NQR_line_MHz": 0.22}, "Al": {"Vzz_1e21_V_per_m2": 0.25, "asymmetry": 0.0, "Vzz_axis": "along c (towards a neighbouring S)", "isotope": "27Al", "quadrupole_coupling_size_MHz": 0.872, "highest_NQR_line_MHz": 0.262}, "S1": {"Vzz_1e21_V_per_m2": 4.62, "asymmetry": 0.0, "isotope": "33S", "quadrupole_coupling_size_MHz": 7.76, "highest_NQR_line_MHz": 3.88}, "S2": {"Vzz_1e21_V_per_m2": 5.71, "asymmetry": 0.01, "isotope": "33S", "quadrupole_coupling_size_MHz": 9.58, "highest_NQR_line_MHz": 4.79}}}, "structure": {"cell": {"a": 10.631, "c": 8.268}, "sites": [["Cs", "6c", 0.1354, 0.8646, 0], ["Cs", "6c", 0.4674, 0.5326, 0.3013], ["Al", "2b", "1/3", "2/3", 0.7018], ["S", "2b", "1/3", "2/3", 0.9803], ["S", "6c", 0.2154, 0.7846, 0.6131]], "relaxed_in": "r²SCAN+rVV10", "starting_structure": "a calculated one from the Alexandria database"}, "ground_state": {"method": "r²SCAN+rVV10", "program": "dft", "energy_above_hull_meV_per_atom": 5, "magnetic_order": "ferromagnetic", "kind_of_order_is_decided_in_this_method": false}, "notes_on_the_results": {"notes": ["By Löwdin's projections, Al's p orbital along the axis of Vzz holds 0.56 electrons, and the two across it 0.56 each on average. These counts move charge from anions to cations, so they compare only between sites with like neighbours, and to about 0.03 electron. In our tests an imbalance of under 0.2 electron followed the gradient poorly.", "At Cs1, Cs2, S1 and S2, a coarser mesh of k-points may change the gradient by up to a quarter, or by 0.04 × 10²¹ V/m² where it is small.", "Where the asymmetry is near 1, Vzz's sign and axis say little.", "The remaining notes are on the crystal's structure and ground state.", "The magnetic order is undecided, since a rougher run with opposed spins, which are slight within the atomic spheres, ended near or below parallel spins and wasn't followed up.", "The ground state's bands, in r²SCAN+rVV10, touch or overlap only slightly, and that functional can close a real gap."]}, "run_times": {"this_property": ["r²SCAN+rVV10 single point with electric field gradients, 2 runs (22 atoms, spin-polarised): 95 s (150 k-points) and 3.2 min (288 k-points) on 16 vCPUs (Intel Xeon).", "r²SCAN+rVV10 single point (22 atoms, 150 k-points, spin-polarised): 2.6 min on 16 vCPUs (Intel Xeon).", "Together these used 2.0 vCPU-hours."]}}